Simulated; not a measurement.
{"formula": "CuInCr4Te8", "space_group": "F-43m", "property": "band gap", "method": {"name": "HSE06, without phonons or spin–orbit coupling", "program": "dft", "known_error": "In our tests HSE06 left no gap in two magnets that are measured to have one of about 1 eV or more."}, "notes": ["The calculation keeps the crystal's symmetry, so it could miss a gap that needs orbitals or charges to order, or atoms to pair.", "The remaining notes are on the crystal's structure and ground state.", "r²SCAN+rVV10 can give a metal moments that are too large, or that the real one lacks, and can choose the wrong order."], "caution": "The crystal's structure or ground state is in some doubt; see the notes after the results.", "values": {"band_gap_eV": 0.0}, "structure": {"cell": {"a": 11.435}, "sites": [["Cu", "4a", 0, 0, 0], ["In", "4c", 0.25, 0.25, 0.25], ["Cr", "16e", 0.6293, 0.6293, 0.6293], ["Te", "16e", 0.3892, 0.3892, 0.3892], ["Te", "16e", 0.8678, 0.8678, 0.8678]], "relaxed_in": "r²SCAN+rVV10", "starting_structure": "a calculated one, made by putting other elements into a structure from the Materials Project or the Crystallography Open Database and relaxing it with the learned potential PET-OMat"}, "ground_state": {"method": "r²SCAN+rVV10", "program": "dft", "energy_above_hull_meV_per_atom": 3, "band_gap_eV": 0.0, "band_gap_with_spin_orbit_eV": 0.0, "magnetic_order": "ferromagnetic"}, "notes_on_the_results": {"notes": ["The valence and conduction bands overlap, by at least 0.20 eV.", "It isn't counted as a half-metal in HSE06: the majority spin has a gap of 0.23 eV, but the Fermi level lies at or beyond its lower edge.", "The remaining notes are on the crystal's structure and ground state.", "The ground state's bands, in r²SCAN+rVV10, touch or overlap only slightly, and that functional can close a real gap.", "Spin–orbit coupling takes the ground state's density of states at the Fermi level from 0.06 to 0.10 per eV per atom."]}, "run_times": {"this_property": ["HSE06 single point with band energies, 2 runs (14 atoms, 4×4×4 k-mesh, bands at 2 k-points, spin-polarised): 90 s to 1.8 min each on 32 vCPUs (AMD EPYC).", "PBEsol+U single point, 6 runs (14 atoms, 2×2×2 k-mesh, spin-polarised): 10 to 17 s each on 4 vCPUs (AMD EPYC), summing to 88 s.", "PBEsol+U search for the lowest filling of the orbitals (14 atoms, 2×2×2 k-mesh, spin-polarised, light settings): 4.0 min on 4 vCPUs (AMD EPYC).", "Together these used 2.1 vCPU-hours."]}}